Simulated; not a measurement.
{"formula": "ZnS", "space_group": "P6_3mc", "property": "point defect", "of": {"defect": "interstitial S"}, "method": {"name": "HSE06 supercell at one k-point, with the atoms relaxed from where r²SCAN left them after a search in PBEsol, and corrected for its size, with r²SCAN's changes of energy in a larger supercell of 192 atoms", "program": "VASP 6.6.1, with our DFT code for the band gap and the permittivities, and pydefect 0.10.1 for the correction", "known_error": "This sort of defect wasn't checked systematically, but donors' levels deeper than 0.1 eV were 0.3 eV from measured ones on average, and anion vacancies' 0.5 eV; those tests had no larger supercell and no relaxation in the hybrid."}, "notes": ["Charges from +2 to −2 were calculated, in a supercell of 84 atoms whose images lie 10.1 Å apart. There, at one mean-value k-point, away from Γ, VASP relaxed 43 defect structures with PBEsol, and then, with r²SCAN, the best at each charge that the defect held. A relaxation stops, often at its first step in the second functional, once it is predicted to gain under 4 meV more in the first or 8 meV in the second, and that gain is counted. One that runs out of steps may have up to 50 meV left. The size correction (after Kumagai and Oba) uses a static permittivity of 8.4 to 8.6 by axis.", "Only its likeliest places were calculated, so a lower one may have been missed.", "The remaining notes are on the crystal's structure and ground state.", "The gap in r²SCAN is typically 20 to 30% too narrow, by our tests."], "caution": "Some of these results are doubtful; see the notes after them.", "values": {"stable_charges": null, "transition_levels": null}, "structure": {"cell": {"a": 3.81, "c": 18.689}, "sites": [["Zn", "2a", 0, 0, 0], ["Zn", "2b", "1/3", "2/3", 0.1668], ["Zn", "2b", "1/3", "2/3", 0.8332], ["S", "2a", 0, 0, 0.1251], ["S", "2b", "1/3", "2/3", 0.2916], ["S", "2b", "1/3", "2/3", 0.9581]], "relaxed_in": "r²SCAN", "starting_structure": "a calculated one from the Materials Project"}, "ground_state": {"method": "r²SCAN", "program": "our DFT code", "energy_above_hull_meV_per_atom": 0, "magnetic_order": "none"}, "notes_on_the_results": {"notes": ["VASP then relaxed the perfect cell and six of the defect's structures in HSE06, on the same lattice. The perfect cell's atoms moved by up to 0.01 Å, which gained 0.00 eV, and the defect's structures were given the same moves beforehand. The valence-band top is the perfect cell's highest level, moved by r²SCAN's step from its k-point to the true top, and the gap of 3.4 eV is HSE06's by our DFT code.", "With r²SCAN, VASP also relaxed the states that are stable or nearly so in a larger supercell, of 192 atoms whose images lie 15.2 Å apart, and corrected them likewise. That changed their energies by −0.07 eV at +2, −0.08 eV at +1, −0.06 eV at 0, −0.34 eV at −1 and +0.13 eV at −2. HSE06 wasn't run in that cell, and its energies at those charges are given the same changes.", "Its levels in HSE06 aren't settled, since not every run finished soundly.", "Counting from the valence-band top, the study from r²SCAN's energies, in the same gap, has (+1/0) at 0.67 eV; (0/−2) at 3.17 eV.", "These further numbers aren't settled. By HSE06's own states, at +1, 0, −1 and −2, (+1/0) lies 0.62 eV above the valence-band top, the metastable (−1/−2) lies 0.29 eV below the conduction-band bottom and (0/−2) lies 0.16 eV below the conduction-band bottom.", "Another form of this crystal is 1 meV per atom lower, so this one may be unstable to a distortion that this supercell can't hold."]}, "run_times": {"this_property": ["Our DFT code, r²SCAN single point (12 atoms, 72 k-points): 22 s on 4 vCPUs (Intel Xeon).", "Our DFT code, HSE06 single point (12 atoms, 72 k-points): 31 s on 16 vCPUs (AMD EPYC).", "Our DFT code, r²SCAN single point with band energies (12 atoms, 128 k-points, bands at 4 k-points): 31 s on 4 vCPUs (Intel Xeon).", "Our DFT code, r²SCAN DFPT Γ-point phonons, permittivity and Born charges with their ground state (12 atoms, 98 k-points, further k-points of its own for the field's response): 44 s on 16 vCPUs (AMD EPYC).", "pydefect, finite-size charge corrections, 47 runs: 2 to 4 s each on 4 vCPUs, summing to 2.3 min.", "Its runs, timed or not, include those on the perfect crystal, and the semilocal search for the defect's structures."]}}